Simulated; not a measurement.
{"formula": "CoNiP", "space_group": "P4/nmm", "property": "optical response and colour of a metal", "method": {"name": "r²SCAN", "program": "dft", "known_error": "In our tests on 21 metals, its reflectance near 633 nm missed the measured one by 4 percentage points in the median, but by 19 to 28 in copper, TiN and AuAl₂, and in an earlier test by 38 in VN."}, "notes": ["The spectrum is that of independent particles, without local fields or spin–orbit coupling. The free electrons' damping isn't calculated, but taken as 0.1 eV. The transitions between bands are smeared by 0.1 eV, and their lifetimes, which would smooth peaks and dips, are left out.", "A reflectance is a flat surface's at normal incidence, and the colour is that of its mirror reflection in daylight. They and ε are means over polarisations. The film is free-standing and has that mean ε, and the sunlight is AM1.5G. The sphere is far smaller than the wavelength, and a value for a range is a mean over photon energy.", "The lowest plasmon is taken as the first energy at which ε₁ rises through zero with an ε₂ under 2, or under 5 if that zero is sharp. The strongest peak of energy loss can lie far higher. Over 8 eV ε₁ often grazes zero, so the plasmon can be many eV wide, and another zero could have counted. Its energy hasn't been tested against measurement.", "The remaining notes are on the crystal's structure and ground state.", "r²SCAN puts the magnetic metals Cr, Fe and Co too low in energy beside many of their compounds, so one that has been made can seem unstable, most of all where that element is among its competing phases."], "caution": "The crystal's structure or ground state is in some doubt; see the notes after the results.", "structure": {"origin_choice": 2, "cell": {"a": 3.359, "c": 5.671}, "sites": [["Co", "2c", 0.25, 0.25, 0.3687], ["Ni", "2a", 0.75, 0.25, 0], ["P", "2c", 0.25, 0.25, 0.7373]], "relaxed_in": "r²SCAN", "starting_structure": "a calculated one from the Alexandria database"}, "values": {"unscreened_plasma_energy_of_free_electrons_eV": 2.83, "least_unscreened_plasma_energy_over_polarisations_eV": 2.64, "polarisation_of_plasmon_and_onset": "none, as they are those of the mean ε", "lowest_plasmon_eV": 21.24, "interband_onset_eV": null, "reflectance_percent": {"450 nm": 48, "550 nm": 52, "633 nm": 55, "650 nm": 56}, "permittivity_at_633_nm": {"ε1": 0.26, "ε2": 21}, "interband_ε2": {"0.5 eV": 21, "0.75 eV": 31, "1 eV": 40, "1.25 eV": 37, "1.5 eV": 29, "2 eV": 20, "3 eV": 13, "5 eV": 8.5}, "colour_CIELAB": {"L*": 77, "a*": 0, "b*": 4, "C*": 4}, "sunlight_absorbed_by_an_opaque_piece_percent": 45, "daylight_through_a_10_nm_film_percent": 24, "width_of_hyperbolic_range_eV": 0.0, "absorption_of_a_small_sphere_in_water_um2_per_um3": {"400 to 700 nm": 15, "700 to 1350 nm": 3.8}, "mean_interband_ε2_from_800_to_2500_nm": 33}, "ground_state": {"method": "r²SCAN", "program": "dft", "energy_above_hull_meV_per_atom": 82, "magnetic_order": "none"}, "notes_on_the_results": {"notes": ["The free electrons' plasma energy is 2.83 eV (2.9 across c and 2.6 along c). The mean ε₁ first rises through zero at 0.42 eV, but with an ε₂ of 30 that is too damped to count as a plasmon. The lowest zero that is sharp, or has little loss, is the plasmon at 21.24 eV.", "Up to 8 eV, the mean ε₂ of the transitions between bands has local peaks of 41 at 1.1 eV and 8.7 at 6.8 eV. It is already over 1 at 0.3 eV, the lowest energy that is looked at, so no onset is given. A clear window, in which it stays under 1 just above the plasmon, is looked for only where the plasmon lies under 5 eV.", "At 633 nm, by axis, ε is 3.9 + 21i across c and −7.0 + 21i along c. Depending on the polarisation, it reflects 52% across c and 61% along c, a contrast of 10 points by the unrounded values.", "The absorption of a small sphere of it in water has no strong, clear peak between 0.5 and 5 eV, but rises to 50 μm² per μm³ by 5 eV. The sphere's plasmon needs ε₁ near −3.5 and a small ε₂.", "From 1.15 eV to 2.49 eV, ε₁ is negative for one polarisation and positive for another, and that is the widest of several such stretches. But to count as hyperbolic it has to be larger in size than ε₂ in both, and no such range is 0.05 eV wide. Within that stretch it comes nearest at 2.19 eV, where ε is 6.1 + 19i across c and −4.9 + 16i along c.", "The remaining notes are on the crystal's structure and ground state.", "The crystal lies 82 meV per atom above another structure of this formula, one built by analogy with a form of FeCoP, in space group Pnma."]}, "run_times": {"this_property": ["r²SCAN single point with independent-particle optics (6 atoms, 968 k-points, 484-point k-mesh for the optics, 83 bands, k·p interpolation between the k-points): 62 s on 4 vCPUs (Intel Xeon)."]}}